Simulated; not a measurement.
{"formula": "RbInSnCl6", "space_group": "P312", "property": "Bader charges", "method": {"name": "r²SCAN+rVV10, with Bader's analysis of the density", "program": "our DFT code", "known_error": "In our tests on over 100 crystals, our DFT code's and VASP's mean charges of an element differed by 0.01 e in the median, and by about 0.3 e at most, in perchlorates, where our DFT code's match a calculation with all the electrons."}, "notes": ["A Bader charge is not an oxidation state: in a salt it's usually smaller, and in an alloy it also counts how the atoms share the space.", "Our own script averages the atoms' charges, and gives any maximum of the density on a bond between two like atoms of a non-metal or metalloid to those atoms.", "The values leave out spin–orbit coupling.", "The remaining notes are on the crystal's structure and ground state.", "The gap of a halide in r²SCAN+rVV10 is typically 25 to 35% too narrow, by our tests."], "structure": {"cell": {"a": 7.076, "c": 6.732}, "sites": [["Rb", "1a", 0, 0, 0], ["In", "1d", "1/3", "2/3", 0.5], ["Sn", "1f", "2/3", "1/3", 0.5], ["Cl", "6l", 0.0329, 0.387, 0.2802]], "relaxed_in": "r²SCAN+rVV10", "starting_structure": "a calculated one from the Alexandria database"}, "values": {"mean_charges_e": {"Rb": 0.88, "In": 1.76, "Sn": 1.35, "Cl": -0.67}, "mean_basin_volumes_Å3": {"Rb": 29.0, "In": 13.6, "Sn": 22.9, "Cl": 34.9}}, "ground_state": {"method": "r²SCAN+rVV10", "program": "our DFT code", "energy_above_hull_meV_per_atom": 50, "magnetic_order": "none"}, "notes_on_the_results": {"notes": ["The basins leave out 6% of the cell, where the density is under 0.001 electrons per bohr³."]}, "run_times": {"this_property": ["Our DFT code, r²SCAN+rVV10 single point with Bader charges (9 atoms, 150 k-points): 35 s on 4 vCPUs (Intel Xeon)."]}}